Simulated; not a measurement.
{"formula": "BaSr2LaIr", "space_group": "P4/mmm", "property": "plasma frequency and Fermi velocity", "method": {"name": "r²SCAN", "program": "The DFT code and BoltzTraP2 26.3.1", "known_error": "In our tests on 28 metals, its plasma frequencies missed the measured ones by 13% in the median and were mostly too high, most of all in the magnets Fe and FeSn, at 1.7 and 2.6 times the measured."}, "notes": ["BoltzTraP2 interpolated the bands from 864 irreducible k-points. The sums over the Fermi surface are at 300 K, without spin–orbit coupling. The plasma frequency is Drude's, unscreened. All electrons are taken to have one mean free path λ, which isn't calculated. Correlations that make electrons heavier are left out.", "These are the figures of the magnetic order that is given, and can change much with that order."], "caution": "The crystal's structure or ground state is in some doubt; see the notes after the results.", "values": {"plasma_frequency_eV": 2.31, "rms_fermi_velocity_1e5_m_per_s": 3.34, "resistivity_times_mean_free_path_1e-16_ohm_m2": 33.1, "lowest_plasma_frequency_eV": 2.18, "highest_plasma_frequency_eV": 2.55, "resistivity_times_mean_free_path_along_best_axis_1e-16_ohm_m2": 27.7, "resistivity_times_mean_free_path_along_worst_axis_1e-16_ohm_m2": 36.7}, "structure": {"cell": {"a": 6.182, "c": 5.549}, "sites": [["Ba", "1a", 0, 0, 0], ["Sr", "2e", 0, 0.5, 0.5], ["La", "1c", 0.5, 0.5, 0], ["Ir", "1d", 0.5, 0.5, 0.5]], "relaxed_in": "r²SCAN", "starting_structure": "a calculated one from the Alexandria database"}, "ground_state": {"method": "r²SCAN", "program": "dft", "energy_above_hull_meV_per_atom": 87, "magnetic_order": "antiferromagnetic"}, "notes_on_the_results": {"notes": ["The plasma frequency is 2.18 eV in the ab plane and 2.55 along c, with a root mean square of 2.31. On their own k-mesh, these sums have 0.77 states per eV and atom at the Fermi level.", "The resistivity times λ is 36.7 × 10⁻¹⁶ Ω m² in the ab plane and 27.7 along c, with a harmonic mean of 33.1.", "The remaining notes are on the crystal's structure and ground state.", "Only some starts reach its moments, and DFT often gives such a metal moments that the real one lacks, so this one's may not be real."]}, "run_times": {"this_property": ["r²SCAN single point with band energies, 9 runs (10 atoms, 192 k-points, spin-polarised): from 20 s (bands at 30 k-points) to 4.9 min (bands at 864 k-points) on 16 vCPUs, summing to 13 min.", "BoltzTraP2, band interpolation and Boltzmann transport, 5 runs (10 atoms, 16 bands): from 4 s (30 irreducible k-points) to 13 s (864 irreducible k-points) on 4 vCPUs (AMD EPYC), summing to 31 s.", "Together these used 3.6 vCPU-hours."]}}